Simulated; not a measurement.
{"formula": "Sc11Nb3O24", "space_group": "P1", "property": "point defect", "of": {"defect": "Sc vacancy", "site": ["Sc", "1a", 0.02, 0.7955, 0.6767]}, "method": {"name": "r²SCAN supercell at one k-point, searched from several starting structures in PBEsol, corrected for its size, and set against HSE06's band edges", "program": "VASP 6.6.1, with our DFT code for the band edges and the permittivity, and pydefect 0.10.1 for the correction"}, "notes": ["At a charge of −1 or above, the vacancy's holes can bond the anions around it in many ways. So further starting structures brought those anions together, or moved one towards the empty site. The most promising new structures, if any, were also relaxed in r²SCAN, and count where it finds them clearly lower. A still lower one isn't ruled out.", "The remaining notes are on the crystal's structure and ground state.", "In a wide-gap oxide of Ti, V, Nb, Ta, Mo or W, the gap in r²SCAN is typically 0 to 15% below the measured edge of absorption, by our tests."], "caution": "Some of these results are doubtful; see the notes after them.", "values": {"host_band_gap_eV": 4.8, "stable_charges": null, "transition_levels": [{"charges": "+3/+2", "above_valence_band_eV": 0.38, "below_conduction_band_eV": 4.42}, {"charges": "+2/0", "above_valence_band_eV": 1.31, "below_conduction_band_eV": 3.48}, {"charges": "0/-1", "above_valence_band_eV": null, "below_conduction_band_eV": null}, {"charges": "-1/-3", "above_valence_band_eV": null, "below_conduction_band_eV": null}], "formation_energy_with_fermi_level_at_valence_band_top_eV": {"+3": 2.01, "+2": 2.39, "+1": 3.72, "0": 5.02, "-1": null, "-2": 8.2, "-3": 9.62}, "formation_energy_with_fermi_level_in_mid_gap_eV": 2.43, "growth_for_these_energies": {"favours_the_defect": "most", "chemical_potentials_from_elements_at_0_K_eV": {"Sc": -7.99}, "in_equilibrium_with": ["the phases into which the crystal would decompose, in its place", "O₂ gas at 1000 K and 1 bar", "solid Sc₂O₃ from the Materials Project"]}, "opposite_growth": {"chemical_potentials_from_elements_at_0_K_eV": {"Sc": -3.78}, "in_equilibrium_with": ["the phases into which the crystal would decompose, in its place", "solid Sc₂O₃ from the Materials Project", "solid ScNbO₄ from the Materials Project", "solid ScNb₃O₆ from our own calculations"], "adds_to_formation_energy_eV": 4.21}, "unpaired_electrons": {"+3": 0, "+2": 1, "0": 1, "-1": 0, "-3": 0}}, "structure": {"cell": {"a": 7.866, "b": 7.887, "c": 7.921, "alpha": 71.33, "beta": 72.25, "gamma": 72.31}, "sites": [["Sc", "1a", 0, 0, 0], ["Sc", "1a", 0.02, 0.7955, 0.6767], ["Sc", "1a", 0.1776, 0.3567, 0.8835], ["Sc", "1a", 0.2123, 0.1602, 0.5556], ["Sc", "1a", 0.3159, 0.971, 0.2177], ["Sc", "1a", 0.4994, 0.4954, 0.4864], ["Sc", "1a", 0.5347, 0.2833, 0.176], ["Sc", "1a", 0.6789, 0.8613, 0.3817], ["Sc", "1a", 0.7099, 0.6495, 0.0634], ["Sc", "1a", 0.8231, 0.4649, 0.7112], ["Sc", "1a", 0.8914, 0.1789, 0.3511], ["Nb", "1a", 0.0995, 0.5815, 0.2858], ["Nb", "1a", 0.3928, 0.6759, 0.8419], ["Nb", "1a", 0.6062, 0.0791, 0.7762], ["O", "1a", 0.0194, 0.2416, 0.7842], ["O", "1a", 0.0208, 0.3498, 0.4033], ["O", "1a", 0.0982, 0.1642, 0.1095], ["O", "1a", 0.1123, 0.9897, 0.4583], ["O", "1a", 0.1904, 0.8041, 0.1544], ["O", "1a", 0.2032, 0.8935, 0.7818], ["O", "1a", 0.2502, 0.5063, 0.0333], ["O", "1a", 0.2794, 0.5882, 0.6887], ["O", "1a", 0.3298, 0.4332, 0.3643], ["O", "1a", 0.3787, 0.2137, 0.6912], ["O", "1a", 0.4371, 0.0641, 0.3713], ["O", "1a", 0.4749, 0.1511, 0.0073], ["O", "1a", 0.52, 0.7443, 0.285], ["O", "1a", 0.5157, 0.8382, 0.8952], ["O", "1a", 0.588, 0.6626, 0.6169], ["O", "1a", 0.6056, 0.4887, 0.9466], ["O", "1a", 0.6918, 0.3027, 0.6441], ["O", "1a", 0.6911, 0.4024, 0.2686], ["O", "1a", 0.742, 0.9841, 0.5552], ["O", "1a", 0.7774, 0.0793, 0.1919], ["O", "1a", 0.8303, 0.9384, 0.8685], ["O", "1a", 0.8809, 0.7072, 0.1903], ["O", "1a", 0.9333, 0.5636, 0.8676], ["O", "1a", 0.9698, 0.6586, 0.5079]], "relaxed_in": "r²SCAN", "starting_structure": "a calculated one from the Materials Project"}, "ground_state": {"method": "r²SCAN", "program": "our DFT code", "energy_above_hull_meV_per_atom": 8, "magnetic_order": "none"}, "notes_on_the_results": {"notes": ["Charges from +3 to −3 were calculated, in a supercell of 114 atoms whose images lie 9.3 Å apart. There, at one mean-value k-point, away from Γ, VASP relaxed 69 defect structures with PBEsol, and then, with r²SCAN, the best at each charge that the defect held. A relaxation stops, often at its first step in the second functional, once it is predicted to gain under 4 meV more in the first or 8 meV in the second, and that gain is counted. One that runs out of steps may have up to 50 meV left. The size correction (after Kumagai and Oba) uses a static permittivity of 25 to 35 by axis. Of three sites it is on the one that is lowest at a charge of −3, by 0.19 and 0.20 eV in PBEsol. Its other charges were started only there, and on another site its levels may differ. Of the eleven sites that Sc has, only three were calculated.", "Aligned by the mean electrostatic potential, HSE06's valence-band top lies 0.67 eV below r²SCAN's, and its conduction-band bottom 0.46 eV above r²SCAN's, whose gap is 3.67 eV with the supercell's settings. Unless it is said below, a deep level stays put while those edges move, so its depth changes by that edge's shift.", "The level (+2/0) takes more than one electron at once, but there the charge +1 lies 0.01 eV higher, so near that a negative U isn't shown.", "At a charge of −3, its 6 nearest O (at first 2.02 to 2.28 Å away) move by up to 0.3 Å outwards. At a charge of 0, with one unpaired electron and 90% of the atoms' spin on two O, one O atom nearby moves 1.2 Å, and then has 1 O at 1.34 Å, while one other O atom moves 0.8 Å. At a charge of +2, with one unpaired electron and 70% of the atoms' spin on two O, one O atom nearby moves 2.0 Å, into the empty site, and then has 2 O at 1.34 to 1.40 Å. At a charge of +3, one O atom nearby moves 1.3 Å towards the site, and then has 2 O at 1.41 to 1.63 Å, while 2 other O atoms move 0.7 to 1.1 Å, and 4 atoms have between them formed 2 O–O bonds of 1.37 to 1.41 Å.", "At a charge of −1 it or the atoms near it can rearrange, but the best such structure that was found misses being stable by 0.20 eV where it comes nearest: one O atom nearby moves 1.0 Å, and then has 1 O at 1.43 Å, while one other O atom moves 0.7 Å.", "These energies put the crystal 8 meV per atom above its competing phases of other formulas, which is within the functional's error, so it is taken as level with them, which narrows the chemical potentials' range or fixes them.", "The following capture's numbers are only for information, and aren't settled, since the energy of one of its two charges isn't. At a charge of 0 the defect can capture an electron from the conduction-band bottom, which frees 3.06 eV. The atoms then rearrange, by 11.7 amu^½ Å in mass-weighted distance, and give 1.38 eV to phonons, so the emission peaks at 1.68 eV. Of that relaxation, 0.30 eV is the correction for the cell's size, mostly for the ions' polarisation beyond it. The motion and its forces are only those within the cell. An atom moves by 1.5 Å or more, so that distance is too long if a like site lies nearer. By the forces that set off that motion, the phonons' mean energy is 78 meV, and so the Huang–Rhys factor is 18. That makes the band 0.77 eV wide at half its height in the cold, and 0.81 eV at 300 K. The two states' parabolas cross 0.51 eV up, which is the classical barrier to capture without light. Any error in HSE06's gap passes into these energies. This capture is at the level (0/−1), 1.74 eV above the valence-band top and 3.06 eV below the conduction-band bottom. That isn't among the levels above, since the state at a charge of −1 misses being stable by 0.20 eV where it comes nearest. In that state, one O atom nearby moves 1.0 Å, and then has 1 O at 1.43 Å, while one other O atom moves 0.7 Å.", "The closed shell at a charge of −1 came out unstable beside a stable open one, from whose structure it wasn't started. So a lower form or spin of it may have been missed, and its energy and levels aren't settled. With the Fermi level at the valence-band top, Nb on Sc's site and a distant vacancy of Nb together cost 3.1 eV less, so there this vacancy may turn into such a pair.", "These numbers aren't settled, and are only for information. The charges that came out stable are +3, +2, 0 and −3. With the Fermi level at the valence-band top, the formation energy came out at 6.76 eV at a charge of −1. Counted from the valence-band top, the runs put the level (0/−3) at 1.53 eV.", "O₂ is taken as no richer than at 1000 K and 1 bar, and all else is at 0 K. With the Fermi level less than 1.59 eV below the conduction-band bottom its energy is below zero, so it would form until it had pushed the Fermi level back.", "The level (+3/+2) lies inside r²SCAN's own valence band, and would leave the gap if it moved with that edge to HSE06's. By this method, the last hole at a charge of +3 is bound hardly more deeply, if at all, than one that traps itself in the perfect crystal, which gains 0.62 eV with its self-interaction avoided. So it may belong or pass to the host, and that charge may not be stable. Only the nearest neighbours are listed, so longer bonds may be left out. In such a compound of Nb, HSE06's gap may be too wide as well as too narrow, and the levels' depths err with it. The edges' error also passes into the formation energies of charged states, and of those with a shallow or localised carrier."], "on_the_method": {"known_error": "This sort of defect wasn't checked systematically, but donors' levels deeper than 0.1 eV were 0.4 eV from measured ones on average, and anion vacancies' 0.6 eV; formation energies were 0.5 eV off for Schottky and Frenkel pairs, nearly all in halides, and a like calculation of neutral oxygen vacancies was 0.8 eV off."}}, "run_times": {"this_property": ["Our DFT code, r²SCAN single point (38 atoms, 3×3×3 k-mesh): 71 s on 4 vCPUs (AMD EPYC).", "Our DFT code, HSE06 single point with band energies (38 atoms, 12 k-points, bands at 3 k-points): 5.1 min on 16 vCPUs (Intel Xeon).", "Our DFT code, r²SCAN single point with band energies (38 atoms, 60 k-points, bands at 4 k-points): 29 s on 16 vCPUs (AMD EPYC).", "Our DFT code, r²SCAN DFPT Γ-point phonons, permittivity and Born charges with their ground state (38 atoms, 3×3×3 k-mesh, further k-points of its own for the field's response): 4.9 min on 16 vCPUs (AMD EPYC).", "pydefect, finite-size charge corrections, 78 runs: 2 to 4 s each on 4 vCPUs, summing to 3.6 min.", "Its runs, timed or not, include those on the perfect crystal, and any on an element, but not those behind its hull of competing phases."]}}